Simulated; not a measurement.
{"formula": "Mn2S3", "space_group": "R-3", "property": "magnetic ground state among collinear orders", "method": {"name": "r²SCAN", "program": "dft", "known_error": "On metals of V to Ni other than oxides and halides in our tests, it told rightly whether a magnet has a net moment or is an antiferromagnet in 82 of 96, made strong magnets' net moments 14% too large on average, and gave moments to 13 of 22 that have no magnetic order. Its competing phases and elements may have used any of our builds. Put on one zero, their energies agreed within 0.13 meV per atom in nine of ten, but about one magnetic run in fifty ended in another state."}, "notes": ["The moments are spins alone, and a site's is that within a sphere whose radius is about 0.4 of its atom's shortest bond.", "A label such as Mn1 counts that element's sites, in the structure's order.", "Plain r²SCAN's moments in the antiferromagnetic metals that we tested were about right where the measured ones are large, but 1 to 2 μB too high where those are about 2 μB or less. Plain r²SCAN also gives moments, small or large, to many metals that have no magnetic order.", "Without a U, r²SCAN can turn an insulating sulfide or selenide with moments into a metal, as r²SCAN did GaV₄S₈ in our tests, though most such metals had no gap in HSE06 either.", "r²SCAN's large moments on Mn made several metals' volumes over 5% too large in our tests."], "caution": "Some of these results are doubtful; see the notes after them.", "structure": {"cell": {"a": 6.017, "c": 17.621}, "sites": [["Mn", "3a", 0, 0, 0], ["Mn", "3b", 0, 0, 0.5], ["Mn", "6c", 0, 0, 0.1708], ["S", "18f", 0.0167, 0.3432, 0.7573]], "relaxed_in": "r²SCAN", "starting_structure": "a calculated one from the Alexandria database"}, "values": {"magnetic_order": "antiferromagnetic", "kind_of_order_is_decided_in_this_method": true, "net_moment_μB_per_formula_unit": 0.0, "site_moments_μB": {"Mn1": [4.05, -4.05], "Mn2": [3.93, -3.93], "Mn3": [3.23, -3.23], "S": [0.04, -0.04, 0.0]}, "list_of_orders": [{"order": "the ground state's order (spins opposed in all of the Mn1–Mn3 pairs at 3.05 Å, 2/3 of the Mn2–Mn3 pairs at 3.51 Å, 1/3 of the Mn1–Mn3 pairs at 4.48 Å and 1/3 of the Mn1–Mn2 pairs at 4.56 Å)", "energy_meV_per_magnetic_atom": -0.8}, {"order": "parallel spins", "energy_meV_per_magnetic_atom": 0}, {"order": "spins opposed in all of the Mn1–Mn3 pairs at 3.05 Å, none of the Mn2–Mn3 pairs at 3.51 Å, all of the Mn1–Mn3 pairs at 4.48 Å and all of the Mn1–Mn2 pairs at 4.56 Å", "energy_meV_per_magnetic_atom": 10.1}]}, "ground_state": {"method": "r²SCAN", "program": "dft", "energy_above_hull_meV_per_atom": 39}, "notes_on_the_results": {"notes": ["By their coarse meshes of k-points, the list's energies can be several meV off.", "Spins are opposed in all of the Mn1–Mn3 pairs at 3.01 Å and in 2/3 of the Mn2–Mn3 pairs at 3.47 Å. The spins form alternating (102) layers, 1.5 Å apart.", "This is the lowest state found from 11 collinear starts. The list's distances and energies, per Mn, are from rougher runs with fewer k-points, on the structure relaxed from parallel spins. With the two compared states relaxed and with the full k-points, this state lies 19.2 meV per Mn below parallel spins. The list leaves out further states, from +34 up.", "In its magnetic order, a distortion strains the crystal by up to 1.2% and shifts atoms by up to 0.04 Å, which is averaged out in the structure that is given. Before that averaging, Mn2 has 6 S (2 at 2.45, 2 at 2.46 and 2 at 2.51 Å); Mn3 has 6 S at 2.36 to 2.41 Å; Mn1 has 6 S (2 at 2.47, 2 at 2.51 and 2 at 2.52 Å)."]}}